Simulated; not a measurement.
{"formula": "ScTa2Al4", "space_group": "I4/mmm", "property": "electric field gradients and quadrupole couplings", "method": {"name": "r²SCAN", "program": "dft", "known_error": "In our tests on 74 crystals, 83 quadrupole couplings of various elements lay typically 10% from the measured ones, and within 25% four times in five, though small ones can be far off."}, "notes": ["The gradients are for atoms at rest. Vzz is the tensor's principal value of largest size. A coupling is the size of eQVzz/h, for the isotope's tabulated quadrupole moment Q (Stone, IAEA, INDC(NDS)-0833, 2021).", "Spin–orbit coupling is left out, which can move the gradients at and beside Ta. In our tests it moved some heavy elements' by next to nothing, and Bi's in Bi₂Se₃ by over half."], "caution": "Some of these results are doubtful; see the notes after them.", "structure": {"cell": {"a": 6.749, "c": 5.422}, "sites": [["Sc", "2a", 0, 0, 0], ["Ta", "4d", 0, 0.5, 0.25], ["Al", "8h", 0.3033, 0.3033, 0]], "relaxed_in": "r²SCAN", "starting_structure": "a calculated one from the Alexandria database"}, "values": {"sites": {"Sc": {"Vzz_1e21_V_per_m2": 1.21, "asymmetry": 0.0, "isotope": "45Sc", "quadrupole_coupling_size_MHz": 6.44, "highest_NQR_line_MHz": 1.38}, "Ta": {"Vzz_1e21_V_per_m2": -26.5, "asymmetry": 0.0, "isotope": "181Ta", "quadrupole_coupling_size_MHz": 2028, "highest_NQR_line_MHz": 435}, "Al": {"Vzz_1e21_V_per_m2": -3.45, "asymmetry": 0.32, "Vzz_axis": "at right angles to c", "isotope": "27Al", "quadrupole_coupling_size_MHz": 12.2, "highest_NQR_line_MHz": 3.6}}}, "ground_state": {"method": "r²SCAN", "program": "dft", "energy_above_hull_meV_per_atom": 25, "magnetic_order": "none"}, "notes_on_the_results": {"notes": ["By Löwdin's projections, Al's p orbital along the axis of Vzz holds 0.89 electrons, and the two across it 0.75 each on average. These counts move charge from anions to cations, so they compare only between sites with like neighbours, and to about 0.03 electron. In our tests an imbalance of under 0.2 electron followed the gradient poorly.", "At Sc and Ta, a coarser mesh of k-points may change the gradient by up to a quarter, or by 0.04 × 10²¹ V/m² where it is small."]}, "run_times": {"this_property": ["r²SCAN single point with electric field gradients (7 atoms, 15×15×15 k-mesh): 7 s on 16 vCPUs (AMD EPYC).", "r²SCAN single point with electric field gradients (7 atoms, 1,536 k-points): 12 s on 4 vCPUs (AMD EPYC).", "r²SCAN single point (7 atoms, 9×9×9 k-mesh): 9 s on 4 vCPUs (AMD EPYC).", "Together these used 3.3 vCPU-minutes."]}}